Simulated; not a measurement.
{"formula": "Pd4Ge", "space_group": "Cmmm", "property": "optical response and colour of a metal", "method": {"name": "r²SCAN", "program": "dft", "known_error": "In our tests on 21 metals, its reflectance near 633 nm missed the measured one by 4 percentage points in the median, but by 19 to 28 in copper, TiN and AuAl₂, and in an earlier test by 38 in VN."}, "notes": ["The spectrum is that of independent particles, without local fields or spin–orbit coupling. The free electrons' damping isn't calculated, but taken as 0.1 eV. The transitions between bands are smeared by 0.1 eV, and their lifetimes, which would smooth peaks and dips, are left out.", "A reflectance is a flat surface's at normal incidence, and the colour is that of its mirror reflection in daylight. They and ε are means over polarisations. The film is free-standing and has that mean ε, and the sunlight is AM1.5G. The sphere is far smaller than the wavelength, and a value for a range is a mean over photon energy.", "The lowest plasmon is taken as the first energy at which ε₁ rises through zero with an ε₂ under 2, or under 5 if that zero is sharp."], "values": {"unscreened_plasma_energy_of_free_electrons_eV": 5.28, "least_unscreened_plasma_energy_over_polarisations_eV": 4.66, "polarisation_of_plasmon_and_onset": "along a", "lowest_plasmon_eV": null, "interband_onset_eV": null, "reflectance_percent": {"450 nm": 52, "550 nm": 54, "633 nm": 56, "650 nm": 56}, "permittivity_at_633_nm": {"ε1": -3.5, "ε2": 18}, "interband_ε2": {"0.5 eV": 53, "0.75 eV": 25, "1 eV": 23, "1.25 eV": 25, "1.5 eV": 22, "2 eV": 17, "3 eV": 12, "5 eV": 5.9}, "plasmonic_quality_−ε1/ε2_at_633_nm": 0.2, "colour_CIELAB": {"L*": 79, "a*": 0, "b*": 2, "C*": 2}, "sunlight_absorbed_by_an_opaque_piece_percent": 39, "daylight_through_a_10_nm_film_percent": 27, "width_of_hyperbolic_range_eV": 0.0, "absorption_of_a_small_sphere_in_water_um2_per_um3": {"400 to 700 nm": 18, "700 to 1350 nm": 6.1}, "mean_interband_ε2_from_800_to_2500_nm": 26}, "structure": {"cell": {"a": 4.026, "b": 9.991, "c": 3.928}, "sites": [["Pd", "4i", 0, 0.3527, 0], ["Pd", "4j", 0, 0.1496, 0.5], ["Ge", "2a", 0, 0, 0]], "relaxed_in": "r²SCAN", "starting_structure": "a calculated one from the Alexandria database"}, "ground_state": {"method": "r²SCAN", "program": "dft", "energy_above_hull_meV_per_atom": 29, "magnetic_order": "none"}, "notes_on_the_results": {"notes": ["The free electrons' plasma energy is 5.28 eV (5.8 along a, 5.4 along b and 4.7 along c). The plasmon is given for light polarised along a, where the crystal conducts best. That polarisation's ε₁ first rises through zero at 7.49 eV, but with an ε₂ of 2.9 that is too damped to count as a plasmon. With such a loss a zero counts only if its width is under a fifth of its energy, and this one's width is more than that energy. That polarisation has no plasmon up to 24 eV.", "For light polarised along a, the ε₂ of the transitions between bands is already over 1 at 0.3 eV, the lowest energy that is looked at, so no onset is given.", "At 633 nm, by axis, ε is −6.9 + 17i along a, 0.41 + 15i along b and −4.2 + 21i along c. Depending on the polarisation, it reflects 60% along a, 49% along b and 58% along c, a contrast of 11 points.", "The absorption of a small sphere of it in water has no strong, clear peak between 0.5 and 5 eV, but rises to 77 μm² per μm³ by 5 eV. The sphere's plasmon needs ε₁ near −3.5 and a small ε₂.", "From 1.90 eV to 2.39 eV, ε₁ is negative for one polarisation and positive for another, and that is the widest of several such stretches. But to count as hyperbolic it has to be larger in size than ε₂ in both, and no such range is 0.05 eV wide. Within that stretch it comes nearest at 2.16 eV, where ε is −4.2 + 15i along a, 2.2 + 16i along b and −5.5 + 18i along c."]}, "run_times": {"this_property": ["r²SCAN single point with independent-particle optics (5 atoms, 864 k-points, 45 empty bands): 19 min on 4 vCPUs (AMD EPYC)."]}}